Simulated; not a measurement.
{"property": "adsorption energy", "adsorbate": "CpH", "adsorbate_name": "cyclopentadiene", "adsorbate_formula": "C5H6", "surface": "bare Mo(110)", "series": ["Adsorption of CpH on the close-packed faces of bare metals, changing the metal", "Adsorption of CpH on the metals, nitrides and oxides that meet in selective deposition, changing the surface"], "definition": "The energy of the slab with one adsorbate, less those of the relaxed clean slab and the free adsorbate, so that a negative one means binding. It has no zero-point, thermal or spin–orbit term.", "method": "Plane-wave PAW DFT, with a dipole correction and Gaussian smearing of 0.2 eV, extrapolated to none. r²SCAN+rVV10 relaxed the slabs at a cutoff of 570 eV with a Γ-centred 3×3 mesh. rev-vdW-DF2 and vdW-DF2 each relaxed the lowest structure and its references again, with no search of its own (so a looser form may be lower in it) and with the slab scaled to its own lattice, at 510 eV (570 for vdW-DF2). The free adsorbate is in a box, at Γ with 0.01 eV of smearing, relaxed from a conformer that the learned potential OrbMol chose. The DFT code's cutoffs are the middle of a smooth edge, and its single points have its search for lower electronic states. The slab's runs have no spin.", "slab": "The slab was cut from the bulk crystal, with 4 atomic layers. The lowest 2 are held at the bulk's places. Its cell has 64 Mo, and one adsorbate on one side, which is 0.89 per nm².", "search": "The learned potential PET-MAD with D3 and another learned potential proposed poses from 240 starts and 64 further moves. DFT took a few steps in 10 trials, and went on to relax 4. The search was for the whole molecule, and didn't look for its reactions, whose products may lie much lower. Starts were put in contact, so a barrier may lie between the gas and a structure here.", "known_errors": "Against 16 measured energies of NH₃ and small organic molecules on Cu, Ag, Au and Pt, r²SCAN+rVV10 failed our check. It missed them by 0.22 eV on average (31% of their mean), always binding too strongly, and changes between like cases by 0.22 eV (42%). The other methods' errors in the energies were 11% in rev-vdW-DF2, 34% in vdW-DF2 and 55% in RPBE (4 cases). Against the RPA on its own structures, on Cu, Ru, Mo and TiN, r²SCAN+rVV10 bound molecules more strongly by 0.42 eV on average (44%, in 38 cases), and atoms and radicals by 0.45 eV (12%, in 17). rev-vdW-DF2 did so by 21% and 13%. In 70 random cases, two searches that were at least as thorough as this one differed by over 0.05 eV in five (by up to 1.2 eV, or about 50%), and in a sixth only one of them found a minimum with the molecule whole. So a lower structure is missed in a few per cent or more. In 25 cases, 1.3 to 2 times the area moved the energy by 0.02 eV on average (1%), and 0.19 at most. On ten metallic faces two more held layers moved CO's and O's energies by 0.06 eV on average (2%), and by 0.13 at most.", "adsorption_energy_eV": {"r²SCAN+rVV10": -2.81, "rev-vdW-DF2": -2.53, "vdW-DF2": -1.13}, "agreement": "The 3 functionals agree on the sign. They span 1.68 eV, or 60% of r²SCAN+rVV10's value.", "log10_of_the_desorption_rate_per_s": {"about": "Only an estimate, which takes the binding energy for the barrier. Its prefactor of 1e16 per second is assumed, and could be off by two or three powers of ten. Each 0.1 eV of error in the energy is about another, and r²SCAN+rVV10 mostly binds too strongly, so the true rate is probably higher, and may lie outside the range. A reaction may come first.", "150 °C": {"r²SCAN+rVV10": -17, "range_over_the_functionals": [-17, 3]}, "300 °C": {"r²SCAN+rVV10": -9, "range_over_the_functionals": [-9, 6]}}, "in_r²SCAN+rVV10": {"geometry": {"about": "A bond here is a distance within 0.4 Å of the sum of two covalent radii, or 0.3 Å with H.", "binding": "2 of its C are each bonded to 1 Mo of the surface; 2 of its C are each bonded to 2 Mo of the surface.", "bonds_to_the_surface": {"adsorbate C (which had bonds to 2 C and 1 H) to surface Mo": {"ang": [2.24, 2.24, 2.35, 2.35, 2.42, 2.43], "bond_index_ICOBI": [0.36, 0.36, 0.35, 0.35, 0.28, 0.28]}}, "height_of_its_lowest_C_over_the_outermost_Mo_ang": 2.06, "its_most_changed_bonds_free_and_adsorbed_ang": {"C–C": [[1.346, 1.462], [1.346, 1.461], [1.459, 1.434], [1.495, 1.52]], "C–H": [[1.08, 1.106], [1.08, 1.106], [1.098, 1.113], [1.097, 1.103]]}, "largest_move_in_the_slab_but_for_H_ang": {"Mo": 0.24}, "shortest_distance_to_its_periodic_images_ang": 6.59}, "parts_of_the_energy_eV": {"straining_the_slab": 0.35, "straining_the_adsorbate": 2.01, "joining_the_two_in_those_shapes": -5.17}, "rVV10's_term_within_the_whole_eV": -0.57, "bader_charges_e": {"net_on_the_adsorbate's_atoms": -0.87, "at_its_closest_bonds_before_and_after": {"adsorbate C (which had bonds to 2 C and 1 H)": [-0.04, -0.2], "surface Mo": [-0.07, 0.45]}}, "dipole_of_the_free_adsorbate_debye": 0.54, "work_function_clean_and_covered_eV": [4.74, 4.02], "d_band_centre_of_the_clean_site_from_the_fermi_level_eV": {"Mo": -0.22}, "other_relaxed_structures": [{"binding": "3 of its C are each bonded to 1 Mo of the surface; 2 of its C are each bonded to 2 Mo of the surface; 1 of its H is bonded to 1 Mo of the surface.", "closest_bonds": ["adsorbate C (which had bonds to 2 C and 1 H) to surface Mo, 2.22 Å", "adsorbate C (which had bonds to 2 C and 1 H) to surface Mo, 2.22 Å"], "energy_from_the_same_zero_eV": -2.78}, {"binding": "3 of its C are each bonded to 1 Mo of the surface; 1 of its C is bonded to 3 Mo of the surface; 1 of its H is bonded to 1 Mo of the surface; 1 of its C is bonded to 2 Mo of the surface.", "closest_bonds": ["adsorbate C (which had bonds to 2 C and 1 H) to surface Mo, 2.14 Å", "adsorbate C (which had bonds to 2 C and 1 H) to surface Mo, 2.24 Å"], "energy_from_the_same_zero_eV": -2.77}, {"binding": "2 of its C are each bonded to 1 Mo of the surface; 2 of its C are each bonded to 2 Mo of the surface; 1 of its C is bonded to 3 Mo of the surface; 1 of its H is bonded to 1 Mo of the surface.", "closest_bonds": ["adsorbate C (which had bonds to 2 C and 1 H) to surface Mo, 2.16 Å", "adsorbate C (which had bonds to 2 C and 1 H) to surface Mo, 2.31 Å"], "energy_from_the_same_zero_eV": -2.77}], "structure": {"about": "In Å, from the slab's nearest atom, with z along the outward normal.", "cell_ang": [[10.891, 0.0, 0.0], [-3.63, 10.268, 0.0], [0.0, 0.0, 28.0]], "adsorbate": ["C -1.52 -3.39 2.36", "C -0.38 -2.50 2.13", "C -0.80 -1.13 2.62", "C -2.23 -1.19 2.12", "C -2.69 -2.56 2.36", "H -1.46 -4.43 2.67", "H 0.62 -2.91 2.35", "H -0.71 -1.00 3.71", "H -0.20 -0.29 2.20", "H -2.95 -0.38 2.35", "H -3.69 -2.85 2.67"], "nearest_atoms_of_the_slab": ["Mo 0.00 0.00 0.00", "Mo -1.83 -2.60 0.29", "Mo -2.81 -0.04 0.07", "Mo 0.90 -2.66 0.07", "Mo -4.60 -2.62 0.05", "Mo -0.93 -5.21 0.05", "Mo -5.49 -0.04 0.04", "Mo 1.80 -5.18 0.04", "Mo -3.66 -5.18 0.01", "Mo -0.95 2.54 0.04", "Mo 2.71 -0.05 0.04", "Mo -3.65 2.52 0.05", "Mo 3.59 -2.60 0.05"]}}, "as_the_other_functionals_relaxed_it": {"rev-vdW-DF2": {"lattice_longer_by_percent": 0.1, "bond_from_its_C_to_Mo_ang": 2.25}, "vdW-DF2": {"lattice_longer_by_percent": 2.7, "bond_from_its_C_to_Mo_ang": 2.35}}, "orbital_levels_from_the_vacuum_eV": {"about": "An empty level within 1.2 eV of the vacuum is left out.", "r²SCAN+rVV10": {"free_adsorbate": {"highest_filled": -5.47, "lowest_empty": -1.32}}}, "runs_below": "They are those on the slab with its adsorbate, and any that ran out of memory. The references' had like inputs, and are left out with their warnings. The first steps were stopped after six on purpose, which the DFT code can call a failure.", "run_times": ["relaxations with a learned potential, and not DFT (75 atoms): 24 s on one shared H100.", "search for poses with the learned potential PET-MAD-S 1.6.0 and D3 (75 atoms): 563 s on 16 vCPUs (AMD EPYC).", "r²SCAN+rVV10 first steps from several poses in the DFT code, 3 runs (75 atoms): 892 to 1,621 s each on 8 vCPUs (AMD EPYC).", "r²SCAN+rVV10 relaxation, 3 runs (75 atoms): 185 to 1,422 s each on 8 vCPUs (AMD EPYC).", "run in the DFT code that needed more memory, 2 runs: 310 to 734 s each on 8 vCPUs (AMD EPYC, Intel Xeon).", "r²SCAN+rVV10 single point (75 atoms): 1,179 s on 16 vCPUs (Intel Xeon).", "r²SCAN+rVV10 single point, 3 runs (75 atoms): 447 to 521 s each on 8 vCPUs (AMD EPYC).", "rev-vdW-DF2 relaxation (75 atoms): 497 s on 8 vCPUs (AMD EPYC).", "rev-vdW-DF2 single point (75 atoms): 141 s on 8 vCPUs (AMD EPYC).", "vdW-DF2 relaxation (75 atoms): 742 s on 8 vCPUs (AMD EPYC).", "vdW-DF2 single point (75 atoms): 61 s on 16 vCPUs (AMD EPYC)."]}